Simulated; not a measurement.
{"formula": "NiPd6Zn2", "space_group": "P4_2/mnm", "property": "relaxed structure and formation energy", "method": {"name": "r²SCAN", "program": "dft", "known_error": "On magnetic metals in our tests, it missed measured formation enthalpies by 0.08 eV per atom and volumes by 2% on average. Its competing phases and elements may have used any of our builds. Put on one zero, their energies agreed within 0.13 meV per atom in nine of ten, but about one magnetic run in fifty ended in another state."}, "notes": ["A learned potential took the relaxation's first steps, and DFT finished it. No distortion of lower symmetry was looked for, except any that an order of spins or orbitals brings, so the crystal may be unstable against one.", "The hull is built from a list of measured and predicted phases of these elements, in the same method. Most of those were relaxed by a learned potential and then loosely by DFT, which in a few left the potential's cell as it was.", "In our tests the cohesive energies of 22 transition metals missed by 0.4 eV per atom on average, and a compound carries its elements' errors in proportion.", "The states at the Fermi level are averaged over about 0.1 eV.", "A label such as Pd1 counts that element's sites, in the structure's order.", "The formation energy is relative to ferromagnetic fcc Ni, fcc Pd (ferromagnetic in r²SCAN, unlike the real metal; the moments lower that metal by about 10 meV per Pd atom) and hcp Zn.", "Our list of phases has no other structure of this formula, so none was compared.", "r²SCAN can give a metal moments that are too large, or that the real one lacks, and can choose the wrong order."], "values": {"formation_energy_eV_per_atom": -0.314, "energy_above_hull_meV_per_atom": 13, "cohesive_energy_eV_per_atom": 3.89, "band_gap_eV": 0.0, "states_at_fermi_level_per_eV_per_atom": 0.39, "unenhanced_sommerfeld_coefficient_mJ_per_K2_per_mol_of_atoms": 0.92, "density_g_per_cm3": 10.81, "volume_Å3_per_atom": 14.13, "magnetic_order": "ferromagnetic", "kind_of_order_is_decided_in_this_method": true, "net_moment_μB_per_formula_unit": 1.29, "dimensions_of_bonding": 3, "is_polar": false, "nearest_neighbours_Å": {"Ni–Pd": 2.53, "Pd–Zn": 2.61}, "neighbours": {"Ni": "8 Pd (4 at 2.53 and 4 at 2.57 Å) and 4 Zn at 2.95 Å [distorted cuboctahedron]", "Pd1": "2 Ni at 2.53 Å, 4 Zn (2 at 2.63 and 2 at 2.81 Å) and 7 Pd (2 at 2.75, 4 at 2.80 and 1 at 3.04 Å)", "Pd2": "1 Ni at 2.57 Å, 3 Zn (1 at 2.61 and 2 at 2.65 Å) and 8 Pd at 2.75 to 2.84 Å [cuboctahedron]", "Zn": "10 Pd at 2.61 to 2.81 Å and 2 Ni at 2.95 Å [cuboctahedron]"}, "lowest_mixture_of_other_formulas": [{"formula": "Pd2Zn", "space_group": "Pnma", "share_of_atoms": 0.667, "formation_energy_eV_per_atom": -0.48, "structure_is_from": "the Materials Project"}, {"formula": "NiPd3", "space_group": "P4/mmm", "share_of_atoms": 0.296, "formation_energy_eV_per_atom": -0.023, "structure_is_by_analogy": true}, {"formula": "Ni", "share_of_atoms": 0.037}], "energy_above_that_mixture_meV_per_atom": 13}, "structure": {"cell": {"a": 7.927, "c": 4.048}, "sites": [["Ni", "2a", 0, 0, 0], ["Pd", "4f", 0.3643, 0.3643, 0], ["Pd", "8i", 0.0204, 0.324, 0], ["Zn", "4g", 0.3091, 0.6909, 0]], "relaxed_in": "r²SCAN", "before_relaxation": {"source": "a calculated one from the Alexandria database", "space_group": "P4_2/mnm", "cell": {"a": 8.042, "c": 4.064}, "sites": [["Ni", "2a", 0, 0, 0], ["Pd", "4f", 0.3615, 0.3615, 0], ["Pd", "8i", 0.0171, 0.3251, 0], ["Zn", "4g", 0.3128, 0.6872, 0]]}}, "notes_on_the_results": {"notes": ["The relaxed crystal is itself among the listed phases, one from Alexandria."]}, "run_times": {"relaxation_and_ground_state": ["The learned potential PET-OMat, first guess at the structure, which DFT may not use (18 atoms): 11 s on 4 vCPUs (AMD EPYC).", "r²SCAN single point, 2 runs (18 atoms): 37 s (180 k-points, light settings) and 57 s (32 k-points, spin-polarised) on 4 vCPUs (Intel Xeon).", "r²SCAN single point, 8 runs (spin-polarised): from 28 s (18 atoms, 180 k-points, light settings) to 5.1 min (72 atoms, 48 k-points, light settings) on 16 vCPUs (Intel Xeon), summing to 13 min.", "r²SCAN relaxation, 4 runs (spin-polarised): from 56 s (18 atoms, 160 k-points, 4 steps) to 5.7 min (72 atoms, 42 k-points, 6 steps) on 16 vCPUs (Intel Xeon), summing to 9.8 min.", "r²SCAN single point with band energies (18 atoms, 350 k-points, bands at 108 k-points, spin-polarised): 1.7 min on 16 vCPUs (Intel Xeon).", "Together these used 6.6 vCPU-hours."]}}